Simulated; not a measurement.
{"formula": "LaCu2Ge2", "space_group": "I4/mmm", "property": "vacancy", "of": {"defect": "Ge vacancy", "charge": 0}, "method": {"name": "r²SCAN supercell, relaxed in a fixed cell", "program": "dft", "known_error": "In 25 pure metals the vacancy's energy was 0.3 eV from the measured one on average and up to 1.1 eV off; no alloy or metallic compound was checked, and of magnetic compounds only two oxides, whose O vacancies were 0.3 and 0.9 eV too high."}, "notes": ["It is in a supercell of 50 atoms that repeats every 9.4 Å.", "In the compound the chemical potential of Ge is at most its element's, and wherever it is lower, the vacancy costs less by as much."], "caution": "The crystal's structure or ground state is in some doubt; see the notes after the results.", "values": {"formation_energy_with_its_atom_put_in_its_element_eV": 2.31, "the_same_with_no_atom_moved_eV": 2.43, "element_as": "Ge (space group Fd-3m)", "change_of_net_moment_muB": 0.0}, "structure": {"cell": {"a": 4.224, "c": 10.136}, "sites": [["La", "2a", 0, 0, 0], ["Cu", "4d", 0, 0.5, 0.25], ["Ge", "4e", 0, 0, 0.3743]], "relaxed_in": "r²SCAN", "starting_structure": "a calculated one from the Materials Project"}, "ground_state": {"method": "r²SCAN", "program": "dft", "energy_above_hull_meV_per_atom": 0, "magnetic_order": "none"}, "notes_on_the_results": {"notes": ["Relaxing moves the nearest atoms: 4 Cu by 0.14 Å inwards on average; 1 Ge by 0.09 Å inwards.", "A learned potential (PET-OMat) gave DFT its first guess, and found no other low minimum by pushing the atoms around this vacancy.", "The remaining notes are on the crystal's structure and ground state.", "Learned potentials relaxed some other structures of this formula and put them higher, and DFT didn't calculate them, so one may still be lower."]}, "run_times": {"this_property": ["The learned potential PET-OMat, relaxations of a supercell with a vacancy (49 atoms, 1 defect position): 32 s on 16 vCPUs (AMD EPYC).", "r²SCAN relaxation in a fixed cell, 2 runs (18 k-points): 46 s (50 atoms, 4 steps) and 58 s (49 atoms, 5 steps) on 16 vCPUs (AMD EPYC).", "r²SCAN single point, 5 runs: from 32 s (5 atoms, 1,750 k-points) to 5.1 min (49 atoms, 175 k-points) on 16 vCPUs (AMD EPYC), summing to 9.0 min.", "r²SCAN single point (5 atoms, 180 k-points): 12 s on 4 vCPUs (AMD EPYC).", "Together these used 3.0 vCPU-hours.", "Its runs, timed or not, include those on the perfect crystal, but not any shared ones behind its element's energy."]}}